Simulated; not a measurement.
{"formula": "Ca2Si3", "space_group": "Cmcm", "property": "relaxed structure and formation energy", "method": {"name": "r²SCAN", "program": "dft", "known_error": "On alloys and other crystals with few anions or none in our tests, it missed measured formation enthalpies by 0.05 eV per atom and volumes by 1.5% on average. Its competing phases and elements may have used any of our builds. Put on one zero, their energies agreed within 0.13 meV per atom in nine of ten, but about one magnetic run in fifty ended in another state."}, "notes": ["A learned potential took the relaxation's first steps, and DFT finished it. No distortion of lower symmetry was looked for, except any that an order of spins or orbitals brings, so the crystal may be unstable against one.", "The hull is built from a list of measured and predicted phases of these elements, in the same method. Most of those were relaxed by a learned potential and then loosely by DFT, which in a few left the potential's cell as it was.", "The states at the Fermi level are averaged over about 0.1 eV.", "A label such as Ca1 counts that element's sites, in the structure's order.", "The formation energy is relative to fcc Ca and diamond Si.", "Our list of phases has no other structure of this formula, so none was compared."], "structure": {"cell": {"a": 4.477, "b": 24.887, "c": 3.907}, "sites": [["Ca", "4c", 0, 0.0722, 0.25], ["Ca", "4c", 0, 0.7976, 0.25], ["Si", "4c", 0, 0.3808, 0.25], ["Si", "4c", 0, 0.4755, 0.25], ["Si", "4c", 0, 0.6738, 0.25]], "relaxed_in": "r²SCAN", "before_relaxation": {"source": "a calculated one from the Alexandria database", "space_group": "Cmcm", "cell": {"a": 4.464, "b": 24.968, "c": 3.926}, "sites": [["Ca", "4c", 0, 0.0719, 0.25], ["Ca", "4c", 0, 0.7975, 0.25], ["Si", "4c", 0, 0.381, 0.25], ["Si", "4c", 0, 0.4755, 0.25], ["Si", "4c", 0, 0.6738, 0.25]]}}, "values": {"formation_energy_eV_per_atom": -0.461, "energy_above_hull_meV_per_atom": 42, "cohesive_energy_eV_per_atom": 4.1, "band_gap_eV": 0.0, "states_at_fermi_level_per_eV_per_atom": 0.42, "unenhanced_sommerfeld_coefficient_mJ_per_K2_per_mol_of_atoms": 0.98, "density_g_per_cm3": 2.51, "volume_Å3_per_atom": 21.77, "magnetic_order": "none", "dimensions_of_bonding": 3, "is_polar": false, "nearest_neighbours_Å": {"Si–Si": 2.3, "Ca–Si": 3.05}, "neighbours": {"Ca1": "12 Si at 3.19 to 3.38 Å and 4 Ca (2 at 3.78 and 2 at 3.91 Å)", "Ca2": "7 Si (2 at 3.05, 4 at 3.06 and 1 at 3.08 Å) and 8 Ca (2 at 3.78, 4 at 3.80 and 2 at 3.91 Å)", "Si1": "3 Si (1 at 2.36 and 2 at 2.38 Å) and 6 Ca (2 at 3.05 and 4 at 3.19 Å)", "Si2": "3 Si (2 at 2.30 and 1 at 2.36 Å) and 6 Ca (4 at 3.20 and 2 at 3.29 Å)", "Si3": "2 Si at 2.38 Å (110° apart) and 7 Ca (4 at 3.06, 1 at 3.08 and 2 at 3.38 Å)"}, "lowest_mixture_of_other_formulas": [{"formula": "Ca3Si4", "space_group": "P6_3/m", "share_of_atoms": 0.7, "formation_energy_eV_per_atom": -0.534, "structure_is_from": "the Materials Project"}, {"formula": "CaSi2", "space_group": "R-3m", "share_of_atoms": 0.3, "formation_energy_eV_per_atom": -0.431, "structure_is_from": "the Materials Project"}], "energy_above_that_mixture_meV_per_atom": 42}, "notes_on_the_results": {"notes": ["The relaxed crystal is itself among the listed phases, one from Alexandria.", "No moments survive from a start with parallel spins."]}, "run_times": {"relaxation_and_ground_state": ["The learned potential PET-MAD, first guess at the structure, which DFT may not use (10 atoms): 11 s on 4 vCPUs (AMD EPYC).", "r²SCAN single point, 4 runs (10 atoms): from 8 s (144 k-points, light settings) to 16 s (384 k-points) on 4 vCPUs (AMD EPYC), summing to 55 s.", "r²SCAN relaxation (10 atoms, 168 k-points, 5 steps): 8 s on 16 vCPUs (AMD EPYC).", "r²SCAN single point with band energies (10 atoms, 200 k-points, bands at 179 k-points): 9 s on 16 vCPUs (AMD EPYC).", "Together these used 8.9 vCPU-minutes."]}}